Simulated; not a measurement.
{"formula": "Rh4AgZnGa2", "space_group": "P4/mmm", "property": "plasma frequency and Fermi velocity", "method": {"name": "r²SCAN", "program": "The DFT code and BoltzTraP2 26.3.1", "known_error": "In our tests on 28 metals, its plasma frequencies missed the measured ones by 13% in the median and were mostly too high, most of all in the magnets Fe and FeSn, at 1.7 and 2.6 times the measured."}, "notes": ["BoltzTraP2 interpolated the bands from 2816 irreducible k-points. The sums over the Fermi surface are at 300 K, without spin–orbit coupling. The plasma frequency is Drude's, unscreened. All electrons are taken to have one mean free path λ, which isn't calculated. Correlations that make electrons heavier are left out."], "values": {"plasma_frequency_eV": 5.68, "rms_fermi_velocity_1e5_m_per_s": 5.95, "resistivity_times_mean_free_path_1e-16_ohm_m2": 9.89, "lowest_plasma_frequency_eV": 5.58, "highest_plasma_frequency_eV": 5.73, "resistivity_times_mean_free_path_along_best_axis_1e-16_ohm_m2": 9.63, "resistivity_times_mean_free_path_along_worst_axis_1e-16_ohm_m2": 10.4}, "structure": {"cell": {"a": 4.265, "c": 6.136}, "sites": [["Rh", "4i", 0, 0.5, 0.2621], ["Ag", "1a", 0, 0, 0], ["Zn", "1d", 0.5, 0.5, 0.5], ["Ga", "1b", 0, 0, 0.5], ["Ga", "1c", 0.5, 0.5, 0]], "relaxed_in": "r²SCAN", "starting_structure": "a calculated one from the Open Quantum Materials Database"}, "ground_state": {"method": "r²SCAN", "program": "dft", "energy_above_hull_meV_per_atom": 112, "magnetic_order": "none"}, "notes_on_the_results": {"notes": ["The plasma frequency is 5.73 eV in the ab plane and 5.58 along c, with a root mean square of 5.68. On their own k-mesh, these sums have 0.49 states per eV and atom at the Fermi level.", "The resistivity times λ is 9.63 × 10⁻¹⁶ Ω m² in the ab plane and 10.4 along c, with a harmonic mean of 9.89."]}, "run_times": {"this_property": ["r²SCAN single point with band energies, 2 runs (8 atoms, 392 k-points): 18 s (bands at 75 k-points) and 25 s (bands at 180 k-points) on 4 vCPUs (Intel Xeon).", "r²SCAN single point with band energies, 8 runs (8 atoms, 392 k-points): from 7 s (bands at 320 k-points) to 17 s (bands at 1,408 k-points) on 16 vCPUs, summing to 1.9 min.", "BoltzTraP2, band interpolation and Boltzmann transport, 5 runs (8 atoms, 8 bands): from 17 s (75 irreducible k-points) to 2.0 min (2,816 irreducible k-points) on 4 vCPUs (AMD EPYC), summing to 3.6 min.", "Together these used 47 vCPU-minutes."]}}